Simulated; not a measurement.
{"formula": "KCaGeCl5", "space_group": "C2/c", "property": "Bader charges", "method": {"name": "r²SCAN+rVV10, with Bader's analysis of the density", "program": "our DFT code", "known_error": "In our tests on over 100 crystals, our DFT code's and VASP's mean charges of an element differed by 0.01 e in the median, and by about 0.3 e at most, in perchlorates, where our DFT code's match a calculation with all the electrons."}, "notes": ["Sites are numbered by element in the order of the structure's list, and are given only where an element's atoms differ by 0.05 e or more.", "A Bader charge is not an oxidation state: in a salt it's usually smaller, and in an alloy it also counts how the atoms share the space.", "Our own script averages the atoms' charges, and gives any maximum of the density on a bond between two like atoms of a non-metal or metalloid to those atoms.", "The remaining notes are on the crystal's structure and ground state.", "The gap of a halide in r²SCAN+rVV10 is typically 25 to 35% too narrow, by our tests."], "structure": {"cell": {"a": 9.712, "b": 10.815, "c": 9.775, "beta": 113.96}, "sites": [["K", "4e", 0, 0.0813, 0.25], ["Ca", "4c", 0.25, 0.25, 0], ["Ge", "4e", 0, 0.4899, 0.25], ["Cl", "4e", 0, 0.7946, 0.25], ["Cl", "8f", 0.0269, 0.3351, 0.0878], ["Cl", "8f", 0.2086, 0.0163, 0.0815]], "relaxed_in": "r²SCAN+rVV10", "starting_structure": "a calculated one from the Alexandria database"}, "values": {"mean_charges_e": {"K": 0.87, "Ca": 1.6, "Ge": 1.17, "Cl": -0.73}, "charges_of_unlike_sites_e": {"Cl1": -0.8, "Cl2": -0.68, "Cl3": -0.74}, "mean_basin_volumes_Å3": {"K": 21.3, "Ca": 13.3, "Ge": 18.8, "Cl": 33.7}}, "ground_state": {"method": "r²SCAN+rVV10", "program": "our DFT code", "energy_above_hull_meV_per_atom": 73, "magnetic_order": "none"}, "notes_on_the_results": {"notes": ["The basins leave out 5% of the cell, where the density is under 0.001 electrons per bohr³."]}, "run_times": {"this_property": ["Our DFT code, r²SCAN+rVV10 single point with Bader charges (16 atoms, 100 k-points): 20 s on 16 vCPUs (Intel Xeon)."]}}